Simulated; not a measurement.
{"formula": "Ca5Sn3Br16", "space_group": "Cm", "property": "electric field gradients and quadrupole couplings", "method": {"name": "r²SCAN+rVV10", "program": "dft", "known_error": "In our tests on 74 crystals, 83 quadrupole couplings of various elements lay typically 10% from the measured ones, and within 25% four times in five, though small ones can be far off."}, "notes": ["The gradients are for atoms at rest. Vzz is the tensor's principal value of largest size. A coupling is the size of eQVzz/h, for the isotope's tabulated quadrupole moment Q (Stone, IAEA, INDC(NDS)-0833, 2021). A site's number counts its element's sites in the structure's order.", "Spin–orbit coupling is left out, which can move the gradients at and beside Sn. In our tests it moved some heavy elements' by next to nothing, and Bi's in Bi₂Se₃ by over half.", "The remaining notes are on the crystal's structure and ground state.", "The gap of a halide in r²SCAN+rVV10 is typically 25 to 35% too narrow, by our tests."], "caution": "Some of these results are doubtful; see the notes after them.", "values": {"sites": {"Ca1": {"Vzz_1e21_V_per_m2": -0.23, "asymmetry": 0.39, "isotope": "43Ca", "quadrupole_coupling_size_MHz": 0.225, "highest_NQR_line_MHz": 0.047}, "Ca2": {"Vzz_1e21_V_per_m2": 0.42, "asymmetry": 0.55, "isotope": "43Ca", "quadrupole_coupling_size_MHz": 0.41, "highest_NQR_line_MHz": 0.085}, "Ca3": {"Vzz_1e21_V_per_m2": 0.34, "asymmetry": 0.04, "isotope": "43Ca", "quadrupole_coupling_size_MHz": 0.332, "highest_NQR_line_MHz": 0.071}, "Ca4": {"Vzz_1e21_V_per_m2": 0.38, "asymmetry": 0.81, "isotope": "43Ca", "quadrupole_coupling_size_MHz": 0.375, "highest_NQR_line_MHz": 0.075}, "Sn1": {"Vzz_1e21_V_per_m2": -1.61, "asymmetry": 0.74}, "Sn2": {"Vzz_1e21_V_per_m2": -1.26, "asymmetry": 0.72}, "Br1": {"Vzz_1e21_V_per_m2": -7.36, "asymmetry": 0.28, "Vzz_axis": "towards a neighbouring Ca", "isotope": "79Br", "quadrupole_coupling_size_MHz": 54.9, "highest_NQR_line_MHz": 27.8}, "Br2": {"Vzz_1e21_V_per_m2": -7.91, "asymmetry": 0.16, "Vzz_axis": "towards a neighbouring Ca", "isotope": "79Br", "quadrupole_coupling_size_MHz": 59.1, "highest_NQR_line_MHz": 29.7}, "Br3": {"Vzz_1e21_V_per_m2": -1.65, "asymmetry": 0.16, "Vzz_axis": "at 59° to its shortest bond (to Ca)", "isotope": "79Br", "quadrupole_coupling_size_MHz": 12.3, "highest_NQR_line_MHz": 6.19}, "Br4": {"Vzz_1e21_V_per_m2": 7.33, "asymmetry": 0.41, "Vzz_axis": "towards a neighbouring Sn", "isotope": "79Br", "quadrupole_coupling_size_MHz": 54.7, "highest_NQR_line_MHz": 28.1}, "Br5": {"Vzz_1e21_V_per_m2": -13.8, "asymmetry": 0.44, "Vzz_axis": "at 70° to its shortest bond (to Ca)", "isotope": "79Br", "quadrupole_coupling_size_MHz": 103, "highest_NQR_line_MHz": 53.2}, "Br6": {"Vzz_1e21_V_per_m2": 7.28, "asymmetry": 0.42, "Vzz_axis": "towards a neighbouring Sn", "isotope": "79Br", "quadrupole_coupling_size_MHz": 54.3, "highest_NQR_line_MHz": 27.9}, "Br7": {"Vzz_1e21_V_per_m2": -7.45, "asymmetry": 0.11, "Vzz_axis": "at 15° to its shortest bond (to Ca)", "isotope": "79Br", "quadrupole_coupling_size_MHz": 55.6, "highest_NQR_line_MHz": 27.9}, "Br8": {"Vzz_1e21_V_per_m2": -10.0, "asymmetry": 0.57, "Vzz_axis": "at 83° to its shortest bond (to Ca)", "isotope": "79Br", "quadrupole_coupling_size_MHz": 74.8, "highest_NQR_line_MHz": 39.4}, "Br9": {"Vzz_1e21_V_per_m2": 8.64, "asymmetry": 0.18, "Vzz_axis": "towards a neighbouring Sn", "isotope": "79Br", "quadrupole_coupling_size_MHz": 64.5, "highest_NQR_line_MHz": 32.4}, "Br10": {"Vzz_1e21_V_per_m2": 8.31, "asymmetry": 0.2, "Vzz_axis": "towards a neighbouring Sn", "isotope": "79Br", "quadrupole_coupling_size_MHz": 62.0, "highest_NQR_line_MHz": 31.2}, "Br11": {"Vzz_1e21_V_per_m2": -11.9, "asymmetry": 0.63, "Vzz_axis": "at 78° to its shortest bond (to Ca)", "isotope": "79Br", "quadrupole_coupling_size_MHz": 88.5, "highest_NQR_line_MHz": 47.1}, "Br12": {"Vzz_1e21_V_per_m2": -12.3, "asymmetry": 0.67, "Vzz_axis": "at 79° to its shortest bond (to Ca)", "isotope": "79Br", "quadrupole_coupling_size_MHz": 91.9, "highest_NQR_line_MHz": 49.2}}}, "structure": {"cell": {"a": 14.787, "b": 8.449, "c": 13.051, "beta": 90.12}, "sites": [["Ca", "2a", 0, 0, 0], ["Ca", "2a", 0.1646, 0, 0.267], ["Ca", "2a", 0.4975, 0, 0.7639], ["Ca", "4b", 0.4153, 0.2484, 0.498], ["Sn", "2a", 0.6629, 0, 0.5001], ["Sn", "4b", 0.2477, 0.2484, -0.0008], ["Br", "2a", 0.1592, 0, 0.8715], ["Br", "2a", 0.3234, 0, 0.1341], ["Br", "2a", 0.3426, 0, 0.6268], ["Br", "2a", 0.4946, 0, 0.3741], ["Br", "2a", 0.6688, 0, 0.8658], ["Br", "2a", 0.8361, 0, 0.6184], ["Br", "2a", 0.8381, 0, 0.1237], ["Br", "2a", 0.9969, 0, 0.3793], ["Br", "4b", 0.0738, 0.2602, 0.6286], ["Br", "4b", 0.0854, 0.2349, 0.1306], ["Br", "4b", 0.2543, 0.2509, 0.3741], ["Br", "4b", 0.4186, 0.2559, 0.8769]], "relaxed_in": "r²SCAN+rVV10", "starting_structure": "a calculated one from the Alexandria database"}, "ground_state": {"method": "r²SCAN+rVV10", "program": "dft", "energy_above_hull_meV_per_atom": 26, "magnetic_order": "none"}, "notes_on_the_results": {"notes": ["By Löwdin's projections, Br11's p orbital along the axis of Vzz holds 1.90 electrons, and the two across it 1.78 each on average; Br12's p orbital along the axis of Vzz holds 1.91 electrons, and the two across it 1.78 each on average; Br5's p orbital along the axis of Vzz holds 1.91 electrons, and the two across it 1.75 each on average. These counts move charge from anions to cations, so they compare only between sites with like neighbours, and to about 0.03 electron. In our tests an imbalance of under 0.2 electron followed the gradient poorly.", "Where the asymmetry is near 1, Vzz's sign and axis say little."]}, "run_times": {"this_property": ["r²SCAN+rVV10 single point with electric field gradients (24 atoms, 48 k-points): 40 s on 16 vCPUs (Intel Xeon).", "r²SCAN+rVV10 single point (24 atoms, 48 k-points): 42 s on 16 vCPUs (Intel Xeon).", "Together these used 22 vCPU-minutes."]}}